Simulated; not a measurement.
{"formula": "Ga3AlAs4", "space_group": "P-43m", "property": "a dopant's or impurity's charge states, levels and formation energy", "of": {"defect": "interstitial Ti"}, "series": ["Guests between the atoms in Ga3AlAs4 (P-43m)", "Ti between the atoms in different crystals"], "results": {"r²SCAN": {"method": {"name": "r²SCAN supercell at one k-point, searched from several starting structures in PBEsol, corrected for its size, and set against HSE06's band edges, with the energies of the states that are stable or nearly so from a larger supercell of 96 atoms at four k-points", "program": "VASP 6.6.1 for the supercells and the alignment of the band edges, and our DFT code for the host's permittivities, gap in HSE06 and competing phases, with our own scripts for the search, the relaxations and the size correction", "known_error": "As it's run here, against 10 measured levels of interstitials (all in Si or Ge), this method was 0.08 eV off on average, or 7% of the gap (18% at worst), where guessing mid-gap is 27% off. Any that it didn't find in the gap (2) count as at its edge. That passed our mark. The tests of the method as it's run here weren't blind: the calculation, and our rules for which values count, were refined after results on those cases had been seen, though nothing was fitted to them. Formation energies were checked only for 8 interstitial 3d metals in Si, and were 0.43 eV (16%) from measured ones on average, and mostly too low.", "formation_energies": "They are VASP's, all lowered by 0.04 eV, which is our DFT code's difference from it on single points at a charge of +1, each with its own elements. That is because VASP's PAW files here are lighter."}, "values": {"host_band_gap_in_HSE06_eV": 1.67, "stable_charges": [2, 1, 0], "further_charges_may_be_stable": true, "transition_levels": [{"charges": "+2/+1", "above_valence_band_eV": 0.5, "below_conduction_band_eV": 1.18}, {"charges": "+1/0", "above_valence_band_eV": null, "below_conduction_band_eV": null}], "formation_energy_with_fermi_level_at_valence_band_top_eV": {"+4": 1.88, "+3": 1.66, "+2": 1.4, "+1": 1.9, "0": null}, "formation_energy_with_fermi_level_in_mid_gap_eV": 2.73, "growth_for_these_energies": {"favours_the_defect": "most", "chemical_potentials_from_elements_at_0_K_eV": {"Ti": -1.32}, "in_equilibrium_with": ["solid TiGa₃ from the Materials Project", "solid GaAs from the Materials Project", "solid TiAs from the Materials Project"]}, "unpaired_electrons": {"+2": 2, "+1": 3}, "capture_of_a_carrier": {"check_of_the_relaxation_energy": {"method": "r²SCAN in VASP, on its own structures, corrected for each cell's size", "in_the_first_supercell_at_one_k_point_eV": 0.1, "in_96_atoms_with_four_k_points_eV": 0.12}, "charge_before": 2, "captures": "electron", "zero_phonon_line_eV": 1.18, "relaxation_energy_eV": 0.1, "mean_phonon_energy_meV": null, "huang_rhys_factor": null, "classical_barrier_to_nonradiative_capture_eV": null, "emission_peak_if_radiative_eV": 1.07, "emission_width_at_300_K_eV": 0.17}}, "bader_charges": {"method": "Bader's partition of r²SCAN's density in our DFT code, on VASP's structures and spins, in units of e. They are usually much smaller than formal charges.", "by_the_cell's_charge": {"+2": {"guest": 1.24, "nearest_neighbours": [{"element": "Ga", "count": 3, "mean_charge": 0.65, "in_the_perfect_crystal": 0.77}, {"element": "Al", "count": 1, "mean_charge": 2.03, "in_the_perfect_crystal": 2.1}, {"element": "As", "count": 6, "mean_charge": -1.12, "in_the_perfect_crystal": -1.1}]}, "+1": {"guest": 1.07, "nearest_neighbours": [{"element": "Ga", "count": 3, "mean_charge": 0.63, "in_the_perfect_crystal": 0.77}, {"element": "Al", "count": 1, "mean_charge": 2.02, "in_the_perfect_crystal": 2.1}, {"element": "As", "count": 6, "mean_charge": -1.15, "in_the_perfect_crystal": -1.1}]}}}, "second_code": {"method": "Our DFT code repeated the stable states in r²SCAN as single points on VASP's structures and spins, with its own PAW files and its own energies of the elements. It then searched each for a lower electronic state, with the spin free and the atoms held. The structures, the band edges, any change in a larger supercell and any hydrogen-like estimate are taken from the first calculation, so those aren't checked.", "levels_above_valence_band": {"(+2/+1)": {"VASP_eV": 0.5, "dft_eV": 0.51, "difference_as_percent_of_the_gap": 1.1}}, "formation_energy_from_the_elements_in_mid_gap": {"VASP_eV": 1.45, "dft_eV": 1.41, "difference_as_percent": -3.0}, "search_by_charge": {"+2": "It found no state more than 0.05 eV lower.", "+1": "It found no state more than 0.05 eV lower."}}}, "HSE06": {"method": {"name": "HSE06 supercell at one k-point, with the atoms relaxed from where r²SCAN left them after a search in PBEsol, and corrected for its size, with r²SCAN's changes of energy in a larger supercell of 96 atoms at four k-points", "program": "Our DFT code, after the semilocal runs in VASP 6.6.1, with our own scripts for the search, the relaxations and the size correction", "known_error": "As it's run here, against 9 measured levels of interstitials (all in Si or Ge), this method was 0.13 eV off on average, or 12% of the gap (28% at worst), where guessing mid-gap is 26% off. Any that it didn't find in the gap (2) count as at its edge. That missed our pass mark, since it lacked over a fifth of the levels. It gave no value for 1 more. The tests of the method as it's run here weren't blind: the calculation, and our rules for which values count, were refined after results on those cases had been seen, though nothing was fitted to them."}, "values": {"host_band_gap_eV": 1.67, "stable_charges": [2, 1, 0], "further_charges_may_be_stable": true, "transition_levels": [{"charges": "+2/+1", "above_valence_band_eV": 0.63, "below_conduction_band_eV": 1.05}, {"charges": "+1/0", "above_valence_band_eV": null, "below_conduction_band_eV": null}]}}, "DD-RSH-CAM": {"method": {"name": "DD-RSH-CAM supercell at one k-point, with the atoms relaxed from where r²SCAN left them after a search in PBEsol, and corrected for its size, with r²SCAN's changes of energy in a larger supercell of 96 atoms at four k-points", "program": "Our DFT code, after the semilocal runs in VASP 6.6.1, with our own scripts for the search, the relaxations and the size correction", "known_error": "As it's run here, against 9 measured levels of interstitials (all in Si or Ge), this method was 0.23 eV off on average, or 20% of the gap (54% at worst), and mostly too high, where guessing mid-gap is 26% off. Any that it didn't find in the gap (2) count as at its edge. That missed our pass mark, since it lacked over a fifth of the levels. It gave no value for 1 more. The tests of the method as it's run here weren't blind: the calculation, and our rules for which values count, were refined after results on those cases had been seen, though nothing was fitted to them."}, "values": {"host_band_gap_eV": 1.89, "stable_charges": [2, 1, 0], "further_charges_may_be_stable": true, "transition_levels": [{"charges": "+2/+1", "above_valence_band_eV": 0.78, "below_conduction_band_eV": 1.11}, {"charges": "+1/0", "above_valence_band_eV": null, "below_conduction_band_eV": null}]}}}, "formation_energy_from_the_elements_in_mid_gap": {"about": "The guest comes from its element at 0 K, and any atom that it replaces returns to its own, so no compound limits their chemical potentials. The Fermi level is in the middle of HSE06's gap, and each method has its own lowest charge there. The elements have r²SCAN's structures and magnetic orders in each method, but for weak moments and moves worth under 0.05 eV, and any change that r²SCAN found in a larger supercell is added in each. Unless it's noted otherwise, the r²SCAN and rev-vdW-DF2 values are VASP's, shifted by our DFT code's difference from it on single points in r²SCAN. The HSE06 value comes from the same code and supercells as its levels, with no dispersion forces. The rev-vdW-DF2 value comes from single points in VASP on r²SCAN's structures and spins, at each charge within 0.5 eV of the lowest in r²SCAN. HSE06's and rev-vdW-DF2's formation energies haven't been checked against measurements.", "r²SCAN": {"program": "VASP, shifted towards our DFT code", "charge": 1, "energy_eV": 1.41}, "HSE06": {"no_value": "It isn't settled in this method."}, "rev-vdW-DF2": {"program": "VASP, shifted towards our DFT code", "charge": 1, "energy_eV": 1.72}, "agreement": {"on_the_sign": "they agree", "spread_eV": 0.31, "spread_as_percent_of_the_mean_size": 20}}, "explaining_quantities": {"about": "These are for the first supercell, and the charges that came out stable, except those whose energy is only an estimate. Each functional relaxes from the last one's structure, and stops once it's predicted to gain under 8 meV more (16 in r²SCAN, after its first step), so distances may be a few hundredths of an Å off its own minimum, or still the last one's. One k-point can split bonds that should be equal, by as much as 6% for a soft centre in a narrow gap, and so a splitting of that size doesn't show a real distortion. A guest's move off its site may be false too. Orbitals are Kohn–Sham ones at the supercell's one k-point, which misses the band edges, and count from that functional's own valence-band top with no correction for the cell's charge, so they aren't transition levels. The nearest atoms needn't all be bonded.", "host_band_edges_on_r²SCAN's_structure_with_the_mean_potentials_aligned": {"r²SCAN": {"valence_band_top_eV": 0.0, "conduction_band_bottom_eV": 1.28}, "HSE06": {"valence_band_top_eV": -0.18, "conduction_band_bottom_eV": 1.49}}, "host_static_permittivity_in_r²SCAN_principal_values": [12.6, 12.6, 12.6], "r²SCAN": {"moments_and_shares": "within VASP's atomic spheres", "by_charge": {"+2": {"nearest_atoms_Å": {"Ga": [2.65, 2.65, 2.66], "Al": [2.68], "As": [2.76, 2.77, 2.85, 2.87, 2.87, 2.88]}, "largest_move_of_a_host_atom_Å": 0.24, "the_cell's_moment_μB": 2, "moment_on_the_guest_μB": 1.41, "highest_filled_orbital": {"eV": 0.09, "percent_on_the_guest": 69}, "lowest_empty_orbital": {"eV": 0.77, "percent_on_the_guest": 74}}, "+1": {"nearest_atoms_Å": {"Ga": [2.61, 2.61, 2.62], "Al": [2.66], "As": [2.83, 2.83, 2.84, 2.87, 2.87, 2.88]}, "largest_move_of_a_host_atom_Å": 0.18, "the_cell's_moment_μB": 3, "moment_on_the_guest_μB": 1.78, "highest_filled_orbital": {"eV": 0.67, "percent_on_the_guest": 70}, "lowest_empty_orbital": {"eV": 1.63, "percent_on_the_guest": 25}}}}, "HSE06": {"moments_and_shares": "Hirshfeld's and Voronoi's, in our DFT code", "by_charge": {"+2": {"nearest_atoms_Å": {"Ga": [2.67, 2.67, 2.68], "Al": [2.7], "As": [2.76, 2.76, 2.83, 2.85, 2.85, 2.86]}, "largest_move_of_a_host_atom_Å": 0.26, "the_cell's_moment_μB": 2, "moment_on_the_guest_μB": 1.49, "highest_filled_orbital": {"eV": -0.22, "percent_on_the_guest": 47}, "lowest_empty_orbital": {"eV": 1.54, "percent_on_the_guest": 49}}, "+1": {"nearest_atoms_Å": {"Ga": [2.62, 2.62, 2.63], "Al": [2.67], "As": [2.82, 2.82, 2.83, 2.85, 2.86, 2.86]}, "largest_move_of_a_host_atom_Å": 0.19, "the_cell's_moment_μB": 3, "moment_on_the_guest_μB": 1.89, "highest_filled_orbital": {"eV": 0.54, "percent_on_the_guest": 51}, "lowest_empty_orbital": {"eV": 2.04, "percent_on_the_guest": 8}}}}, "DD-RSH-CAM": {"moments_and_shares": "Hirshfeld's and Voronoi's, in our DFT code", "by_charge": {"+2": {"nearest_atoms_Å": {"Ga": [2.68, 2.68, 2.7], "Al": [2.7], "As": [2.76, 2.76, 2.82, 2.83, 2.85, 2.85]}, "largest_move_of_a_host_atom_Å": 0.28, "the_cell's_moment_μB": 2, "moment_on_the_guest_μB": 1.54, "highest_filled_orbital": {"eV": -0.45, "percent_on_the_guest": 37}, "lowest_empty_orbital": {"eV": 1.8, "percent_on_the_guest": 36}}, "+1": {"nearest_atoms_Å": {"Ga": [2.63, 2.63, 2.64], "Al": [2.67], "As": [2.82, 2.82, 2.82, 2.84, 2.85, 2.85]}, "largest_move_of_a_host_atom_Å": 0.19, "the_cell's_moment_μB": 3, "moment_on_the_guest_μB": 1.92, "highest_filled_orbital": {"eV": 0.49, "percent_on_the_guest": 50}, "lowest_empty_orbital": {"eV": 2.11, "percent_on_the_guest": 6}}}}}, "structure": {"host": {"relaxed_in": "r²SCAN", "relaxed_by": "our DFT code", "cell": {"a": 5.671}, "sites": [["Ga", "3c", 0, 0.5, 0.5], ["Al", "1a", 0, 0, 0], ["As", "4e", 0.2498, 0.2498, 0.2498]], "starting_structure": "an ordered model of a disordered alloy, made by putting other elements into a structure from the Materials Project or the Crystallography Open Database and relaxing it with the learned potential PET-OMat"}, "defect_in_r²SCAN": {"supercell_vectors_Å": [[-5.671, -5.671, 5.671], [-5.671, 5.671, 5.671], [-5.671, 0.0, -11.342]], "the_16_nearest_atoms_from_the_guest_by_charge_Å": {"+2": [["Ga", 1.59, 1.54, 1.45], ["Ga", -1.47, 1.53, -1.59], ["Ga", -1.49, -1.63, 1.49], ["Al", 1.54, -1.56, -1.55], ["As", 0.06, -0.04, 2.76], ["As", -2.77, -0.05, -0.04], ["As", 0.04, 2.85, -0.05], ["As", 2.87, -0.05, -0.04], ["As", 0.02, -0.05, -2.87], ["As", 0.05, -2.88, -0.05], ["Ga", -1.36, 1.38, 4.21], ["Ga", -4.23, 1.39, 1.36], ["Ga", -1.39, 4.26, 1.37], ["Al", -4.2, -1.48, -1.47], ["Al", 1.48, -1.47, 4.2], ["Ga", 1.49, -4.28, 1.39]], "+1": [["Ga", -1.48, -1.55, 1.48], ["Ga", 1.56, 1.48, 1.48], ["Ga", -1.49, 1.48, -1.56], ["Al", 1.53, -1.54, -1.54], ["As", 0.05, -0.04, 2.83], ["As", 0.03, 2.83, -0.04], ["As", -2.84, -0.04, -0.04], ["As", 0.04, -2.87, -0.05], ["As", 2.87, -0.06, -0.05], ["As", 0.03, -0.06, -2.87], ["Ga", -1.38, 1.38, 4.23], ["Ga", -1.39, 4.24, 1.37], ["Ga", -4.25, 1.38, 1.37], ["Al", -4.23, -1.47, -1.47], ["Al", 1.47, -1.47, 4.23], ["Al", 1.45, 4.25, -1.45]]}}}, "notes": {"on all the methods": ["Charges from +4 to −2 were calculated, in a supercell of 48 atoms whose images lie 9.8 Å apart. There, at one mean-value k-point, away from Γ, VASP relaxed 182 defect structures with PBEsol, and then, with r²SCAN, the best at each charge that the defect held. A relaxation stops, often at its first step in the second functional, once it is predicted to gain under 4 meV more in the first or 8 meV in the second (16 after its first step), and that gain is counted. One that runs out of steps may have up to 50 meV left. The size correction (after Kumagai and Oba) uses a static permittivity of 12.6. Of the structures in PBEsol, 132 began from random places, at charges of +4, +3, +2, +1, 0 and −1. An earlier best structure at each such charge was also relaxed further in PBEsol, towards a tolerance of 0.2 meV. Where PBEsol left other forms near the best there, the lowest few were relaxed in r²SCAN too. Last, three in PBEsol began from the best structure of a nearby charge. That stage found no clearly lower state that is counted.", "Only its likeliest places and some random ones were calculated, so a lower one may have been missed.", "A guest that takes a host atom's site, and leaves that atom between the others, can count as this defect too, but the search often misses such forms. The values aren't compared with those of the two as separate defects, which may cost less.", "Only the nearest neighbours are listed, so longer bonds may be left out.", "Every value leaves out spin–orbit coupling, which in r²SCAN narrows the host's gap by 0.10 eV (8%).", "The host was relaxed with its symmetry kept. On a coarser k-mesh that both codes took, VASP's gap with the supercell's PAW files differs from our DFT code's in HSE06 by −0.017 eV (−1.0%), and in DD-RSH-CAM by −0.084 eV (−4.5%). The conduction-band bottom is set by our DFT code's gap, so depths below it from VASP's cells would change by as much against VASP's own.", "DD-RSH-CAM's share of exact exchange comes from the electronic permittivity in r²SCAN, and wasn't made self-consistent. Fitted to the screening in the random-phase approximation on r²SCAN's bands, its inverse range is 1.20 Å⁻¹.", "The search can still miss a lower structure. In 91 settled defects of a random sample, twelve further random starting structures at each charge that they held lowered the least energy at some Fermi level by over 0.1 eV in 11, in r²SCAN's first supercell. The median of those falls was 0.4 eV (17% of the gap), and the largest 1.9 eV. Counting unstable charges too, 27 of 424 states fell by over 0.1 eV. This record's search had one more round than was tested there, and how often that still misses a structure wasn't measured.", "To scale any error here, 0.1 eV is 6% of this crystal's gap in HSE06. The tests and other runs of ours that the methods' notes cite mostly used earlier builds of the programs."], "on r²SCAN": ["Aligned by the mean electrostatic potential, HSE06's valence-band top lies 0.18 eV below r²SCAN's, and its conduction-band bottom 0.21 eV above r²SCAN's, whose gap is 1.28 eV with the supercell's settings. Unless it is said below, a deep level stays put while those edges move, so its depth changes by that edge's shift.", "With r²SCAN, VASP also relaxed the states that are stable or nearly so in a larger supercell, of 96 atoms whose images lie 13.9 Å apart, and corrected them likewise. That changed their energies by +0.07 eV at +3, +0.04 eV at +2, +0.01 eV at +1 and +0.11 eV at 0. In that cell they and the perfect crystal were last relaxed with four k-points in place of one, which by itself changed their energies by up to 0.08 eV. The results include those changes, while the structures and the relaxation that follows a capture are the first cell's. Any other charge takes the change of the nearest one that was repeated. Counting from the valence-band top, the first cell alone gave (+2/+1) at 0.53 eV; (+1/0) at 1.63 eV.", "The level (+1/0) isn't given: a further electron may well be held like the one before it, but this method can't show how deeply. It isn't known whether the defect can turn negative.", "At a charge of +2, with two unpaired electrons and 90% of the atoms' spin on one Ti, it has 3 Ga at 2.65 Å, 1 Al at 2.68 Å and 6 As at 2.76 to 2.88 Å. At a charge of +1, with three unpaired electrons and 82% of the atoms' spin on one Ti, it has 3 Ga at 2.61 Å, 1 Al at 2.66 Å and 6 As at 2.83 to 2.88 Å.", "At a charge of +4 it or the atoms near it can rearrange, but the best such structure that was found misses being stable by 0.48 eV where it comes nearest: it has 4 As at 2.46 Å and 4 Ga at 3.00 Å.", "These energies put the crystal 3 meV per atom above its competing phases of other formulas, which is within the functional's error, so it is taken as level with them, which narrows the chemical potentials' range or fixes them. From its element at 0 K, whatever else that would form, it costs 1.32 eV less.", "At a charge of +2 the defect can capture an electron from the conduction-band bottom, which frees 1.18 eV. The atoms then move, by 1.5 amu^½ Å in mass-weighted distance, and give 0.10 eV to phonons, so the emission peaks at 1.07 eV. Of that relaxation, 0.03 eV is the correction for the cell's size, mostly for the ions' polarisation beyond it. The motion and its forces are only those within the cell. They relax too little within the cell for the phonons' energy to be told from noise, but by a classical estimate the band is 0.17 eV wide at half its height at 300 K. As it came, that energy is 28 meV, for a Huang–Rhys factor of 3.6, which is only for information. The two states' parabolas cross 2.8 eV up, which is the classical barrier to capture without light. Any error in HSE06's gap passes into these energies. This isn't the light of a transition within Ti's own d or f shells, which wasn't calculated. With so little relaxation the barrier can't be told from noise either. In our tests of an earlier version of this method in GaN, emission peaks were 0.15 to 0.9 eV too low, or 4 to 26% of its gap.", "Where Ti has a partly filled d or f shell, its levels are less sure, since r²SCAN misplaces such a shell.", "These further numbers aren't settled. By r²SCAN's own states, at +4, +3, +2, +1, 0, −1 and −2, (+1/0) lies 0.06 eV inside the conduction band.", "These numbers aren't settled, and are only for information. With the Fermi level at the valence-band top, the formation energy came out at 3.56 eV or less at a charge of 0. A bound isn't a run's energy, but that of the next charge with a weakly bound carrier added.", "With the Fermi level at the valence-band top, the formation energy is 5.80 eV at a charge of −1 and 8.01 eV at −2. By these runs those charges are never stable, and in a larger cell the defect may not keep them.", "The size correction reaches 2.7 eV in the first supercell, so the energy at a charge of +4 and +3 is less sure.", "The chemical potentials rest on energies at 0 K in r²SCAN, by our DFT code, of the elements, the host and any competing phases, each relaxed within its symmetry and searched for lower magnetic states in small cells. Those phases were picked from lists of known and predicted crystals by earlier calculations and learned potentials' estimates, so one may have been missed. Unmeasured cells that seem to be only the host with a little of the guest weren't counted."], "on HSE06": ["Our DFT code then relaxed the perfect cell and seven of the defect's structures in HSE06, on the same lattice. The perfect cell's atoms hardly moved. The valence-band top and the gap of 1.67 eV are HSE06's by our DFT code for the crystal's own cell, whose atoms were relaxed likewise, but on a k-mesh and with its symmetry kept. That hardly changed the gap.", "At each structure's end our DFT code searched for a lower electronic state, with the net spin free. The atoms were held in that search, so it can miss a state that is lower only once they have moved. At a charge of −2 it found a state 0.04 eV lower, with a net moment of 0.0 μB, which isn't counted, since a carrier is in a band or a wide orbital there, which gains too much by exchange with itself in so small a cell.", "With r²SCAN, VASP also relaxed the states that are stable or nearly so in a larger supercell, of 96 atoms whose images lie 13.9 Å apart, and corrected them likewise. That changed their energies by +0.07 eV at +3, +0.04 eV at +2, +0.01 eV at +1 and +0.11 eV at 0. In that cell they and the perfect crystal were last relaxed with four k-points in place of one, which by itself changed their energies by up to 0.08 eV. HSE06 wasn't run in that cell, and its energies at those charges are given the same changes. Any other charge takes the change of the nearest one that was repeated.", "It isn't known whether the defect can turn negative.", "Counting from the valence-band top, the study from r²SCAN's energies, in the same gap, has (+2/+1) at 0.50 eV; (+1/0) not settled.", "At a charge of +2, with two unpaired electrons and 74% of the atoms' spin on one Ti, it has 3 Ga at 2.67 Å, 1 Al at 2.70 Å and 6 As at 2.76 to 2.86 Å. At a charge of +1, with three unpaired electrons and 63% of the atoms' spin on one Ti, it has 3 Ga at 2.63 Å, 1 Al at 2.67 Å and 6 As at 2.82 to 2.86 Å.", "The defect's own relaxation in HSE06 gained 0.01 eV at +4, 0.01 eV at +3, 0.01 eV at +2, 0.01 eV at +1, 0.01 eV at 0, 0.01 eV at −1 and 0.00 eV at −2.", "The atoms then move, by 1.5 amu^½ Å in mass-weighted distance, and give 0.12 eV to phonons, so the emission peaks at 0.92 eV. Of that relaxation, 0.02 eV is the correction for the cell's size, mostly for the ions' polarisation beyond it. The motion and its forces are only those within the cell. By the forces that set off that motion, the phonons' mean energy is 27 meV, and so the Huang–Rhys factor is 4.5. That makes the band 0.14 eV wide at half its height in the cold, and 0.20 eV at 300 K. The two states' parabolas cross 1.7 eV up, which is the classical barrier to capture without light. Any error in HSE06's gap passes into these energies. Stiff modes rule the phonons' mean energy, so the Huang–Rhys factor is a lower bound. This isn't the light of a transition within Ti's own d or f shells, which wasn't calculated. This hybrid's light, as it's calculated here, wasn't checked against measurement.", "Where Ti has a partly filled d or f shell, its levels are less sure, since its starting structures and spins come from semilocal functionals, and a hybrid too can misplace such a shell.", "These further numbers aren't settled. By HSE06's own states, at +4, +3, +2, +1, 0, −1 and −2, (+1/0) lies 0.20 eV inside the conduction band."], "on DD-RSH-CAM": ["Our DFT code then relaxed the perfect cell and seven of the defect's structures in DD-RSH-CAM, on the same lattice. The perfect cell's atoms moved by up to 0.01 Å, which gained 0.01 eV, and the defect's structures were given the same moves beforehand. The valence-band top and the gap of 1.89 eV are DD-RSH-CAM's by our DFT code for the crystal's own cell, whose atoms were relaxed likewise, but on a k-mesh and with its symmetry kept. That widened the gap by 0.01 eV. DD-RSH-CAM's share of exact exchange falls from 100% at short range to 9% at long range, which is the inverse of the crystal's electronic permittivity, and is half way between at 0.4 Å.", "At each structure's end our DFT code searched for a lower electronic state, with the net spin free. The atoms were held in that search, so it can miss a state that is lower only once they have moved. At a charge of −2 it found a state 0.20 eV lower, with a net moment of 2.0 μB, which isn't counted, since a carrier is in a band or a wide orbital there, which gains too much by exchange with itself in so small a cell.", "With r²SCAN, VASP also relaxed the states that are stable or nearly so in a larger supercell, of 96 atoms whose images lie 13.9 Å apart, and corrected them likewise. That changed their energies by +0.07 eV at +3, +0.04 eV at +2, +0.01 eV at +1 and +0.11 eV at 0. In that cell they and the perfect crystal were last relaxed with four k-points in place of one, which by itself changed their energies by up to 0.08 eV. DD-RSH-CAM wasn't run in that cell, and its energies at those charges are given the same changes. Any other charge takes the change of the nearest one that was repeated.", "It isn't known whether the defect can turn negative.", "Counting from the valence-band top, the study from r²SCAN's energies, in HSE06's gap of 1.7 eV, has (+2/+1) at 0.50 eV; (+1/0) not settled. That puts (+2/+1) 1.18 eV below HSE06's conduction-band bottom.", "At a charge of +2, with two unpaired electrons and 77% of the atoms' spin on one Ti, it has 3 Ga at 2.69 Å, 1 Al at 2.70 Å and 6 As at 2.76 to 2.85 Å. At a charge of +1, with three unpaired electrons and 64% of the atoms' spin on one Ti, it has 3 Ga at 2.63 Å, 1 Al at 2.67 Å and 6 As at 2.82 to 2.85 Å.", "The defect's own relaxation in DD-RSH-CAM gained 0.01 eV at +4, 0.03 eV at +3, 0.02 eV at +2, 0.01 eV at +1, 0.03 eV at 0, 0.05 eV at −1 and 0.03 eV at −2.", "The atoms then move, by 1.5 amu^½ Å in mass-weighted distance, and give 0.14 eV to phonons, so the emission peaks at 0.97 eV. Of that relaxation, 0.02 eV is the correction for the cell's size, mostly for the ions' polarisation beyond it. The motion and its forces are only those within the cell. By the forces that set off that motion, the phonons' mean energy is 27 meV, and so the Huang–Rhys factor is 5.0. That makes the band 0.14 eV wide at half its height in the cold, and 0.21 eV at 300 K. The two states' parabolas cross 1.8 eV up, which is the classical barrier to capture without light. Any error in DD-RSH-CAM's gap passes into these energies. Stiff modes rule the phonons' mean energy, so the Huang–Rhys factor is a lower bound. This isn't the light of a transition within Ti's own d or f shells, which wasn't calculated. This hybrid's light, as it's calculated here, wasn't checked against measurement.", "Where Ti has a partly filled d or f shell, its levels are less sure, since its starting structures and spins come from semilocal functionals, and a hybrid too can misplace such a shell.", "These further numbers aren't settled. By DD-RSH-CAM's own states, at +4, +3, +2, +1, 0, −1 and −2, (+1/0) lies 0.01 eV inside the conduction band. The energy of so spread an electron depends on the cell. At its one k-point, the perfect crystal's lowest empty level lies 0.42 eV above the conduction-band bottom, and the electron gains up to 0.17 eV by exchange with itself."]}, "run_times": ["HSE06 single point, with a search for lower states, in our DFT code, 2 runs (48 to 49 atoms): 146 to 359 s each on 8 vCPUs (AMD EPYC, Intel Xeon).", "HSE06 relaxation, with a search for lower states, in our DFT code, 8 runs (48 to 49 atoms): 74 to 1,720 s each on 8 vCPUs (AMD EPYC, Intel Xeon).", "HSE06 band edges of the host in our DFT code, 2 runs (8 atoms): 8 to 12 s each on 16 vCPUs (AMD EPYC).", "HSE06 relaxation of the host's own cell in our DFT code (8 atoms): 14 s on 8 vCPUs (AMD EPYC).", "DD-RSH-CAM single point, with a search for lower states, in our DFT code, 2 runs (48 to 49 atoms): 348 to 524 s each on 8 vCPUs (Intel Xeon).", "DD-RSH-CAM relaxation, with a search for lower states, in our DFT code, 8 runs (48 to 49 atoms): 177 to 1,714 s each on 8 vCPUs (AMD EPYC, Intel Xeon).", "DD-RSH-CAM band edges of the host in our DFT code, 2 runs (8 atoms): 10 to 13 s each on 16 vCPUs (AMD EPYC).", "DD-RSH-CAM relaxation of the host's own cell in our DFT code (8 atoms): 29 s on 8 vCPUs (Intel Xeon).", "HSE06 single point of a reference in our DFT code (2 atoms): 21 s on 8 vCPUs (AMD EPYC).", "r²SCAN single point, with a search for lower states, in our DFT code, 3 runs (48 to 49 atoms): 27 to 122 s each on 8 vCPUs (AMD EPYC).", "r²SCAN single point of a reference in our DFT code (2 atoms): 8 s on 8 vCPUs (AMD EPYC)."]}